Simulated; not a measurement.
{"formula": "KV5S8", "space_group": "Cm", "property": "effective masses", "method": {"name": "r²SCAN without spin–orbit coupling or phonons, as the bare bands' conductivity masses, averaged over each edge's carriers at 300 K", "program": "The DFT code and BoltzTraP2 26.3.1", "known_error": "We have no test on magnets, whose masses depend strongly on the functional."}, "notes": ["A carrier's mass is the harmonic mean over directions.", "The distance to the next band is the least at one k-point, among the states within 0.1 eV of the edge.", "A density-of-states mass is that of one band with both spins which would hold as many carriers.", "The moments are held in their order, which a real crystal may have lost at 300 K. Another order, even of nearly the same energy, can halve or double a heavy mass.", "Coordinates of k are in the reciprocal axes of the conventional cell.", "The remaining notes are on the crystal's structure and ground state.", "r²SCAN can choose the wrong magnetic order, or give one to a crystal that really has none."], "caution": "Some of these results are doubtful; see the notes after them.", "structure": {"cell": {"a": 17.658, "b": 3.504, "c": 8.584, "beta": 105.26}, "sites": [["K", "2a", 0, 0, 0], ["V", "2a", 0.1521, 0, 0.4851], ["V", "2a", 0.2143, 0, 0.8561], ["V", "2a", 0.5082, 0, 0.4981], ["V", "2a", 0.792, 0, 0.1544], ["V", "2a", 0.8456, 0, 0.5263], ["S", "2a", 0.0771, 0, 0.6681], ["S", "2a", 0.2616, 0, 0.3439], ["S", "2a", 0.3403, 0, 0.0163], ["S", "2a", 0.4187, 0, 0.6813], ["S", "2a", 0.5866, 0, 0.3161], ["S", "2a", 0.6655, 0, 0.993], ["S", "2a", 0.7388, 0, 0.6634], ["S", "2a", 0.9266, 0, 0.3447]], "relaxed_in": "r²SCAN", "starting_structure": "a calculated one from the Materials Project"}, "values": {"electron_mass_mₑ": 2.1, "electron_masses_by_direction_mₑ": {"at 2° from the normal to the ab plane": 1.0, "at 2° from a": 2.6, "along b": 9.6}, "electron_density_of_states_mass_mₑ": 2.0, "effective_density_of_conduction_states_at_300_K_per_cm3": 7.1e+19, "conduction_bottom_at": "zone-boundary point k = (1, 0, 0)", "distance_to_the_next_conduction_band_of_its_spin_eV": 0.13, "distance_to_the_conduction_bottom_of_the_other_spin_eV": 0.23, "hole_mass_mₑ": 1.9, "hole_masses_by_direction_mₑ": {"along b": 1.2, "at 2° from [10−1]": 1.8, "at 25° from the normal to the ab plane": 6.0}, "hole_density_of_states_mass_mₑ": 1.7, "effective_density_of_valence_states_at_300_K_per_cm3": 5.6e+19, "valence_top_at": "zone-boundary point k = (1, 0, −0.5)", "distance_to_the_next_valence_band_of_its_spin_eV": 0.31, "distance_to_the_valence_top_of_the_other_spin_eV": 0.1}, "ground_state": {"method": "r²SCAN", "program": "dft", "energy_above_hull_meV_per_atom": 0, "magnetic_order": "ferrimagnetic"}, "notes_on_the_results": {"notes": ["The gap of these bands, 0.28 eV, is well under HSE06's, 1.37, but HSE06 can overstate the gaps of such compounds, so either may be the nearer.", "The real crystal may be a metal, without these band edges.", "The remaining notes are on the crystal's structure and ground state.", "The crystal's relaxation began in space group C2/m with 14 atoms in the primitive cell, and didn't keep that symmetry.", "Against the structure on which the magnetic orders were first compared, the lowest one's relaxation shifts atoms by up to 0.13 Å.", "Calculated moments can open a gap as narrow as this crystal's in one that is really a metal, as r²SCAN's do in TaSe₂, though a real gap may also be wider."]}, "run_times": {"this_property": ["r²SCAN single point with band energies, 6 runs (14 atoms, 192 k-points, spin-polarised): from 23 s (bands at 1 k-point) to 88 s (bands at 320 k-points) on 16 vCPUs (AMD EPYC), summing to 5.5 min.", "BoltzTraP2, band interpolation and Boltzmann transport (14 atoms, 10 bands, 569 irreducible k-points): 7 s on 4 vCPUs (Intel Xeon).", "Together these used 88 vCPU-minutes."]}}